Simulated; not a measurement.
{"formula": "Rb2NpS2Cl2", "space_group": "I4/mmm", "property": "electric field gradients and quadrupole couplings", "method": {"name": "r²SCAN+rVV10", "program": "dft", "known_error": "In our tests on 74 crystals, none a known magnet or with a U, 83 quadrupole couplings lay typically 10% from the measured ones, but small ones can be far off, and in four salts with nearly degenerate d orbitals Fe's Mössbauer splittings were mostly 1.6 to 3 times too large."}, "notes": ["The gradients are for atoms at rest. Vzz is the tensor's principal value of largest size. A coupling is the size of eQVzz/h, for the isotope's tabulated quadrupole moment Q (Stone, IAEA, INDC(NDS)-0833, 2021).", "Spin–orbit coupling is left out, which can move the gradients at and beside Np. In our tests it moved some heavy elements' by next to nothing, and Bi's in Bi₂Se₃ by over half.", "The gradients are those of the magnetic state, whose order, uneven filling of the orbitals or slight distortion can give a site a gradient or an asymmetry that the structure's symmetry forbids. Where it makes a site's atoms differ, the largest is given. An NQR line leaves out the hyperfine field of that order, which would split it.", "The remaining notes are on the crystal's structure and ground state.", "A partly filled 5f shell has several states in r²SCAN, and a calculation can end in one that is up to 0.1 eV per atom above the lowest, with another gap and another ranking of the magnetic orders.", "The ground state's moments on neptunium are the spins alone, without the orbital moments that spin–orbit coupling brings. The real moments on neptunium, and their order, may be quite different, or they may vanish.", "r²SCAN puts the filled 5f levels of neptunium too high and the empty ones too low, so the real gap may be much wider than r²SCAN's.", "r²SCAN+rVV10 can choose the wrong magnetic order, or give one to a crystal that really has none."], "values": {"sites": {"Rb": {"Vzz_1e21_V_per_m2": -2.26, "asymmetry": 0.0, "isotope": "87Rb", "quadrupole_coupling_size_MHz": 7.28, "highest_NQR_line_MHz": 3.64}, "Np": {"Vzz_1e21_V_per_m2": null}, "S": {"Vzz_1e21_V_per_m2": 1.05, "asymmetry": 0.02, "isotope": "33S", "quadrupole_coupling_size_MHz": 1.76, "highest_NQR_line_MHz": 0.879}, "Cl": {"Vzz_1e21_V_per_m2": 3.4, "asymmetry": 0.0, "Vzz_axis": "along c (towards a neighbouring Np)", "isotope": "35Cl", "quadrupole_coupling_size_MHz": 6.72, "highest_NQR_line_MHz": 3.36}}}, "structure": {"cell": {"a": 5.238, "c": 16.474}, "sites": [["Rb", "4e", 0, 0, 0.3624], ["Np", "2a", 0, 0, 0], ["S", "4c", 0, 0.5, 0], ["Cl", "4e", 0, 0, 0.1651]], "relaxed_in": "r²SCAN+rVV10", "starting_structure": "a calculated one from the Alexandria database"}, "ground_state": {"method": "r²SCAN+rVV10", "program": "dft", "energy_above_hull_meV_per_atom": null, "magnetic_order": "antiferromagnetic"}, "notes_on_the_results": {"notes": ["In 10²¹ V/m², Vzz comes out as +15.5 (asymmetry 0.00) at Np. That isn't given as a value, since the f shell may be partly filled, and this calculation can't be relied on for which of its orbitals are filled.", "By Löwdin's projections, Cl's p orbital along the axis of Vzz holds 1.79 electrons, and the two across it 1.89 each on average. These counts move charge from anions to cations, so they compare only between sites with like neighbours, and to about 0.03 electron. In our tests an imbalance of under 0.2 electron followed the gradient poorly.", "The remaining notes are on the crystal's structure and ground state.", "The f electrons can settle in several states here, and a plain start needn't reach the lowest. So after a first relaxation and search of the magnetic orders, the DFT code searched for it, on coarse settings and with no symmetry imposed. The r²SCAN+rVV10 structure and order were then found again, starting from that search's orbitals. A lower state may still exist, as in a larger cell. The crystal isn't compared with competing phases, since their orbitals weren't searched in that way. The ground state wasn't run with spin–orbit coupling, since such a run can't be started from chosen orbitals here."]}, "run_times": {"this_property": ["r²SCAN+rVV10 single point with electric field gradients (14 atoms, 128 k-points, spin-polarised): 4.4 min on 4 vCPUs (Intel Xeon).", "r²SCAN+rVV10 single point (14 atoms, 128 k-points, spin-polarised): 4.2 min on 4 vCPUs (Intel Xeon).", "Together these used 34 vCPU-minutes."]}}